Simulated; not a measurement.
{"formula": "Al2CO", "space_group": "P-4m2", "property": "piezoelectric response", "method": {"name": "r²SCAN, from the Berry phases and stresses of strained cells, the Born charges and the vibrations at Γ, at 0 K", "program": "dft", "known_error": "In our tests of r²SCAN on three crystals like wurtzite, d₃₃ was 2 to 20% from the measured one, and a soft crystal's coefficients, or those whose electrons' and atoms' parts largely cancel, can be much further off."}, "notes": ["The coefficients are the independent ones of one domain, in Voigt's notation, with x along a and y in the plane of a and b. e is for a held strain, and d for a free crystal. Both change sign in the inverted crystal.", "The remaining notes are on the crystal's structure and ground state.", "The gap in r²SCAN is typically 20 to 30% too narrow, by our tests."], "structure": {"cell": {"a": 3.274, "c": 4.141}, "sites": [["Al", "2g", 0, 0.5, 0.2393], ["C", "1a", 0, 0, 0], ["O", "1c", 0.5, 0.5, 0.5]], "relaxed_in": "r²SCAN", "starting_structure": "a calculated one from the Open Quantum Materials Database"}, "values": {"largest_longitudinal_e_C_per_m2": 0.36, "largest_longitudinal_d_pC_per_N": 1.3, "largest_shear_d_pC_per_N": 4.3, "size_of_hydrostatic_d_pC_per_N": 0.0, "largest_longitudinal_g_mV_m_per_N": 13.3, "largest_thickness_coupling_k2_percent": 0.4, "largest_shear_thickness_coupling_k2_percent": 1.1, "largest_clamped_film_e31f_C_per_m2": 0.6, "largest_harvesting_figure_GPa": 3.5, "e_C_per_m2": {"e15": 0.18, "e31": 0.6}, "d_pC_per_N": {"d15": 1.2, "d31": 2.1}, "elastic_constants_GPa": {"C11": 351, "C12": 71.9, "C13": 126, "C33": 179, "C44": 146, "C66": 97.2}}, "ground_state": {"method": "r²SCAN", "program": "dft", "energy_above_hull_meV_per_atom": 100, "magnetic_order": "none"}, "notes_on_the_results": {"notes": ["The longitudinal e is largest in size along (x, y, z) = (0.82, 0.00, 0.58), at +0.36 C/m². Of that, −0.68 comes from the electrons with the atoms held, and +1.04 from the atoms' shifts.", "A plate's most nearly longitudinal thickness vibration has a coupling k² of up to 0.4%, with the plate's normal along (x, y, z) = (0.77, 0.00, 0.64). Along it, the static permittivity with the cell held is 10.9, and the stiffness against stretching is 356 GPa. A shear thickness vibration's k² is up to 1.1%, with the normal along (x, y, z) = (0.51, 0.51, 0.70). Its motion is along (x, y, z) = (0.71, −0.71, 0.00), with an e of 0.39 C/m² in size and a stiffness at zero field of 143 GPa. The static permittivity along that normal is 10.9.", "In a film that its substrate holds in the plane, the transverse coefficient e₃₁,f, which is the charge on its faces for a stretch in the plane, is up to 0.60 C/m² in size, with the film's normal along c. With that normal, e₃₁,f is −0.60 C/m² for a stretch along (x, y, z) = (0.00, 1.00, 0.00), against +0.60 for one across that. Of the −0.60, +0.65 comes from the electrons with the atoms held, and −1.25 from the atoms' shifts, to which the vibration at 485 cm⁻¹ (75% O and 25% Al, by kinetic energy) gives −0.63. The harvesting figure e₃₁,f²/ε is up to 3.5 GPa, with the normal along c, where the film's relative permittivity is 11.3.", "In size, the largest longitudinal d is 1.3 pC/N, along (x, y, z) = (0.82, 0.00, 0.58). The largest voltage coefficient g of a plate with electrodes on its faces, which is d over the free crystal's permittivity, both along its normal, is 13.3 mV m/N, along (x, y, z) = (0.82, 0.00, 0.57). The largest shear coefficient of any cut is 4.3 pC/N in size, with the field along c, and the shear in the plane normal to the field. The crystal isn't polar, so an equal pressure on all sides gives no polarisation.", "The remaining notes are on the crystal's structure and ground state.", "Another structure of this formula, one from the Materials Project in space group Pna2_1, lies 19 meV per atom below the crystal."]}, "run_times": {"this_property": ["r²SCAN DFPT Γ-point phonons, permittivity and Born charges with their ground state (4 atoms, 320 k-points, further k-points of its own for the field's response): 22 s on 4 vCPUs (Intel Xeon).", "r²SCAN single point with Berry-phase polarisation, 5 runs (4 atoms, 800 k-points): 9 to 15 s each on 4 vCPUs (Intel Xeon), summing to 61 s.", "Together these used 5.5 vCPU-minutes."]}}